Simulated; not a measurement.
{"formula": "Cs3Sb2Cl9", "space_group": "P-3m1", "property": "relaxed structure and ground state", "method": {"name": "r²SCANh", "program": "dft", "in_general": "The crystal is relaxed with density functional theory in a plane-wave PAW code, using r²SCANh, a hybrid of r²SCAN with a tenth of exact exchange, with spin. DFT starts from a learned potential's guess (PET-MAD or PET-OMat) where that lies near the starting structure, and from the starting structure too where the guess goes far. A few collinear magnetic orders are tried wherever a moment survives, and the relaxation keeps the starting symmetry unless such an order lowers it. All this is at 0 K, for perfectly ordered crystals, without zero-point energy, spin–orbit coupling, a Hubbard U or long-range dispersion forces. Here r²SCAN relaxes each crystal first and searches its magnetic orders. r²SCANh then relaxes it again on a coarser k-mesh, and its energy is corrected to the usual mesh by the change that r²SCAN shows between the two. That leaves an error of about 2 meV per atom in an insulator, and up to 20 in a metal. Where both functionals give a crystal no moments and a gap of over 0.15 eV, and r²SCAN shows that the coarser mesh displaces its structure, that is corrected in the same way."}, "structure": {"cell": {"a": 7.654, "c": 9.329}, "sites": [["Cs", "1a", 0, 0, 0], ["Cs", "2d", "1/3", "2/3", 0.3294], ["Sb", "2d", "1/3", "2/3", 0.8126], ["Cl", "3e", 0.5, 0, 0], ["Cl", "6i", 0.1763, 0.8237, 0.6645]], "relaxed_in": "r²SCANh", "starting_structure": "a measured one from the Crystallography Open Database", "before_relaxation": {"space_group": "P321", "cell": {"a": 7.633, "c": 9.345}, "sites": [["Cs", "1a", 0, 0, 0], ["Cs", "2d", "1/3", "2/3", 0.3241], ["Sb", "2d", "1/3", "2/3", 0.8139], ["Cl", "3e", 0.4706, 0, 0], ["Cl", "6g", 0.1517, 0.7947, 0.6781]]}}, "values": {"volume_Å3_per_atom": 33.81, "density_g_per_cm3": 3.37, "formation_energy_eV_per_atom": -1.643, "band_gap_eV": 3.03, "least_direct_gap_eV": 3.18, "magnetic_order": "none"}, "measured": ["Measured at an unlisted temperature, in space group P321: a = 7.633 Å and c = 9.345 Å (Zeitschrift für Kristallographie 134, 142, 1971; COD 8104220). The relaxed volume is 0.4% larger. The relaxed crystal is more symmetric than the measured one: its cell's shape differs by strains of up to 0.3%, and its atoms are displaced by up to 0.24 Å."], "notes_on_the_results": {"notes": ["Relaxed Cs₃Sb₂Cl₉: space group P-3m1, 14 atoms in the primitive cell, 33.81 Å³ per atom, 3.37 g/cm³", "The crystal began in space group P321 with 14 atoms in the primitive cell, and ended within 0.03 Å of this higher symmetry.", "Neighbours: Cs1 has 12 Cl (6 at 3.83 and 6 at 3.91 Å) [CsCl₁₂ cuboctahedron]. Cs2 has 12 Cl (3 at 3.76, 3 at 3.78 and 6 at 3.83 Å) [CsCl₁₂ cuboctahedron]. Sb has 6 Cl (3 at 2.50 and 3 at 2.82 Å). Cl1 has 2 Sb at 2.82 Å (180° apart) and 4 Cs (2 at 3.78 and 2 at 3.83 Å). Cl2 has 1 Sb at 2.50 Å and 4 Cs (1 at 3.76, 2 at 3.83 and 1 at 3.91 Å).", "DFT ends in this structure both from the starting structure and from a learned potential's guess. Those two relaxations were in r²SCAN, from whose result r²SCANh went on.", "Formation energy: −1.643 eV per atom, from bcc Cs (space group Im-3m), rhombohedral Sb (space group R-3m) and Cl₂ molecules.", "Magnetism: no moments.", "r²SCAN had relaxed the crystal to 33.85 Å³ per atom.", "The first relaxation, in r²SCAN, raised the starting structure's symmetry, so r²SCANh began with the higher symmetry.", "Band gap (r²SCANh): 3.03 eV, indirect, from Γ to A. The least direct gap is 3.18 eV, at Γ. On this structure r²SCAN's gap is 2.54 eV, and its least direct gap is 2.68 eV."]}, "run_times": {"this_calculation": ["r²SCAN single point, 4 runs (14 atoms): from 10 s (18 k-points) to 22 s (18 k-points, spin-polarised) on 4 vCPUs (AMD EPYC), summing to 72 s.", "r²SCAN relaxation, 2 runs (14 atoms, 18 k-points): 22 s (7 steps) and 29 s (8 steps) on 4 vCPUs (AMD EPYC).", "r²SCAN relaxation (14 atoms, 100 k-points, 2 steps): 9 s on 16 vCPUs (Intel Xeon).", "r²SCANh relaxation (14 atoms, 18 k-points, 7 steps): 60 s on 16 vCPUs (Intel Xeon).", "r²SCAN single point with band energies, 2 runs (14 atoms, 18 k-points): 10 s (bands at 8 k-points) and 19 s (bands at 24 k-points) on 4 vCPUs (AMD EPYC).", "r²SCANh single point (14 atoms, 18 k-points): 10 s on 16 vCPUs (AMD EPYC).", "Together these used 31 vCPU-minutes."]}}